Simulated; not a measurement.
{"formula": "Bi4As2S3", "space_group": "P-3m1", "property": "Seebeck coefficient against doping and temperature", "of": {"carriers": "holes"}, "method": {"name": "Boltzmann equation at a constant relaxation time, on HSE06's bands with spin–orbit coupling, as our own script fitted them to its levels and r²SCAN's", "program": "The DFT code and BoltzTraP2 26.3.1", "known_error": "In our tests on five undoped semimetals at 300 K, it had the wrong sign in two, and missed the measured coefficients by 8 to 79 μV/K, while it gave another, Fe₂VAl, a false gap of about 1 eV. In later tests with the DFT code on ScAs and WSi₂, whose bands overlap by over 1 eV, it had the right signs, and missed their small coefficients by up to 7 μV/K. In our tests on 16 doped crystals with gaps under 1 eV in r²SCAN, it missed 66 measured coefficients by 20 μV/K in the median, and nine in ten by under 70. Our checks add no k-points between the lines that a note describes, so a value can occasionally be off by several times what they show, above all where many bands cross near an edge, as in a supercell."}, "notes": ["Each mass is that of one parabolic band with as many holes and the same conductivity or Seebeck coefficient. Those are of the holes alone, and count the undoped crystal's own among them.", "While one sign of carrier conducts, the coefficient depends on how the relaxation time changes with energy, and not on its length. The second set of values has scattering in proportion to the density of states, which in doped crystals missed measurements by more, nearly always falling short, and sometimes had the wrong sign.", "Doping only moves the Fermi level in the static crystal's bands, which is crude at 10²¹ per cm³. Phonon drag and polarons are left out, and whether the crystal can be so doped or so heated isn't calculated.", "The remaining notes are on the crystal's structure and ground state.", "Without spin–orbit coupling, the gap in r²SCAN+rVV10 of a compound of Pb, Bi or Po can be far wider than the real one, as it is in PbTe and Bi₂Te₃.", "With spin–orbit coupling a gap in r²SCAN+rVV10 is usually too narrow, so it needn't be nearer the real one than the gap without."], "caution": "Some of these results are doubtful; see the notes after them.", "structure": {"cell": {"a": 4.109, "c": 16.239}, "sites": [["Bi", "2c", 0, 0, 0.3339], ["Bi", "2d", "1/3", "2/3", 0.1126], ["As", "2d", "1/3", "2/3", 0.7887], ["S", "1a", 0, 0, 0], ["S", "2d", "1/3", "2/3", 0.4179]], "relaxed_in": "r²SCAN+rVV10", "starting_structure": "a calculated one from the Alexandria database"}, "values": {"net_doping_per_cm3": [1e+18, 1e+19, 1e+20, 1e+21], "seebeck_coefficient_microvolt_per_K": {"300 K": [160, 290, 118, 55], "600 K": [72, 124, 178, 95], "900 K": [32, 51, 165, 134]}, "seebeck_coefficient_with_scattering_by_density_of_states_microvolt_per_K": {"300 K": [-130, 119, 120, -72], "600 K": [-88, -66, 89, -43], "900 K": [-108, -105, -43, -5]}, "seebeck_coefficient_by_axis_microvolt_per_K": {"a": {"300 K": [163, 291, 116, 33], "600 K": [64, 115, 167, 72], "900 K": [14, 32, 144, 115]}, "c": {"300 K": [-31, 258, null, 130], "600 K": [386, 420, 410, 183], "900 K": [399, 406, 393, 208]}}, "conductivity_over_relaxation_time_1e18_per_ohm_m_s": {"300 K": [0.44, 1.1, 9.6, 34], "600 K": [2.3, 2.4, 7.1, 33], "900 K": [4.8, 4.8, 6.5, 29]}, "conductivity_over_relaxation_time_by_axis_1e18_per_ohm_m_s": {"a": {"300 K": [0.65, 1.7, 14, 39], "600 K": [3.3, 3.5, 10, 39], "900 K": [6.8, 6.8, 8.9, 35]}, "c": {"300 K": [0.027, 0.036, null, 24], "600 K": [0.18, 0.22, 0.98, 20], "900 K": [0.65, 0.72, 1.7, 18]}}, "undoped_seebeck_coefficient_microvolt_per_K": {"300 K": 93, "600 K": 65, "900 K": 30}, "undoped_seebeck_coefficient_with_scattering_by_density_of_states_microvolt_per_K": {"300 K": -140, "600 K": -90, "900 K": -109}, "undoped_seebeck_coefficient_by_axis_microvolt_per_K": {"a": {"300 K": 97, "600 K": 57, "900 K": 12}, "c": {"300 K": -71, "600 K": 381, "900 K": 398}}, "undoped_conductivity_over_relaxation_time_1e18_per_ohm_m_s": {"300 K": 0.42, "600 K": 2.3, "900 K": 4.8}, "undoped_conductivity_over_relaxation_time_by_axis_1e18_per_ohm_m_s": {"a": {"300 K": 0.62, "600 K": 3.3, "900 K": 6.8}, "c": {"300 K": 0.03, "600 K": 0.17, "900 K": 0.65}}, "undoped_carriers_of_each_sign_per_cm3": {"300 K": 2e+18, "600 K": 1.5e+19, "900 K": 4.1e+19}, "fermi_level_below_the_valence_band_top_eV": {"300 K": [-0.08, -0.04, 0.03, 0.21], "600 K": [-0.12, -0.1, -0.01, 0.18], "900 K": [-0.16, -0.15, -0.07, 0.14]}, "conductivity_mass_in_electron_masses": {"300 K": [0.27, 0.27, 0.29, 0.83], "600 K": [0.38, 0.38, 0.41, 0.87], "900 K": [0.58, 0.59, 0.62, 0.98]}, "seebeck_mass_in_electron_masses": {"300 K": [1.2, 1.2, 0.95, 1.9], "600 K": [1.0, 1.0, 0.98, 1.7], "900 K": [1.2, 1.3, 1.3, 1.8]}, "highest_power_factor_over_relaxation_time_1e10_W_per_m_K2_s": {"300 K": 16, "600 K": 29, "900 K": 52}, "doping_at_that_power_factor_per_cm3": {"300 K": 5e+19, "600 K": 1e+21, "900 K": 1e+21}, "seebeck_coefficient_at_that_power_factor_microvolt_per_K": {"300 K": 186, "600 K": 95, "900 K": 134}, "with_a_coefficient_of_at_least_100_microvolt_per_K": {"highest_power_factor_over_relaxation_time_1e10_W_per_m_K2_s": {"600 K": 24}, "doping_at_that_power_factor_per_cm3": {"600 K": 2e+20}, "seebeck_coefficient_at_that_power_factor_microvolt_per_K": {"600 K": 151}}, "gap_of_these_bands_eV": 0.1}, "ground_state": {"method": "r²SCAN+rVV10", "program": "dft", "energy_above_hull_meV_per_atom": 60, "magnetic_order": "none"}, "notes_on_the_results": {"notes": ["The bands are r²SCAN's, corrected by a fit to HSE06's own levels at 37 k-points. Near the edges the fit misses a point that is left out of it by about 7 meV, on average.", "The bands have a gap of 0.10 eV, against a gap of 0.05 eV in r²SCAN with spin–orbit coupling. A narrow gap or an overlap can change much with the method, and these results with it. HSE06 was made self-consistent on a thin k-mesh, which can widen a narrow gap by about 0.05 eV.", "The sums count the calculated bands' states within 1.2 eV of the band edges, with BoltzTraP2's limit on the Fermi function's argument (fd._FD_XMAX) set to 60. For the second set, our script finds the mean squared velocity at each energy in bins of 0.005 meV, on up to eight randomly shifted k-meshes.", "BoltzTraP2 interpolated the bands from 2,402 k-points that symmetry leaves distinct, and misses further points near the edges by about 1 meV. The crystal's lattice planes lie up to 16.2 Å apart, so each k-point near a band edge was put on a line of 16 across the zone, at right angles to those planes. As a check, the sums were repeated with lines of half as many, and with a Fourier series that is smoother from one line to the next, and on a coarser mesh of the interpolated bands, each time with other random shifts. That changes the given tables of Seebeck coefficients and conductivities by 2% or less, with a coefficient's size taken as at least 86 μV/K and at most 500. The values along an axis are null wherever it conducts under 2% as well as the best, since the fit's errors of a few meV can exceed the bands' own dispersion along it.", "The undoped crystal's own electrons and holes change the coefficient by 10 μV/K or more up to 10¹⁹ per cm³ at 300 K, up to 10²⁰ at 600 K and up to 10²⁰ at 900 K, and the second set's often at heavier doping and lower temperature too. Those values hang on the gap, and on giving electrons and holes the same relaxation time.", "The undoped values hang on the gap, and the coefficient above all on the assumption that electrons and holes have the same relaxation time. At 300, 600 and 900 K the two sets disagree even in its sign, so the bands alone don't settle it.", "The values without an axis are for grains of all orientations side by side. It can conduct under 5% as well along c as it does at best, so the coefficient there is of little use, and a few carriers of the other sign can set it.", "The highest power factor is sought among the dopings of 10¹⁷ to 10²¹ per cm³ that give the coefficient the carriers' own sign, and leave the Fermi level within 0.5 eV of the gap. At 600 and 900 K it is still rising at one of those limits. At 600 K its coefficient is under 100 μV/K in size, so the carriers' own conduction of heat would leave a poor thermoelectric.", "The remaining notes are on the crystal's structure and ground state.", "The crystal's relaxation moved far from the starting structure."]}, "run_times": {"this_property": ["r²SCAN single point, 2 runs (9 atoms): 7 s (72 k-points) and 9 s (225 k-points) on 4 vCPUs (AMD EPYC).", "r²SCAN single point with band energies (9 atoms, 144 k-points, bands at 96 k-points): 9 s on 16 vCPUs (AMD EPYC).", "r²SCAN single point with band energies, 2 runs (9 atoms, 144 k-points): 14 s (bands at 36 k-points) and 16 s (bands at 51 k-points) on 4 vCPUs (AMD EPYC).", "r²SCAN+SOC single point with band energies, 25 runs (9 atoms, 98 k-points): from 10 s (bands at 4 k-points) to 2.7 min (bands at 124 k-points) on 16 vCPUs, summing to 26 min.", "Gaussian-process model of a hybrid's correction to the bands, 3 runs: 2 to 3 s each on 4 vCPUs (AMD EPYC), summing to 7 s.", "HSE06+SOC single point with band energies, 2 runs (9 atoms, 16 k-points, light settings): 2.4 min (bands at 18 k-points) and 2.5 min (bands at 15 k-points) on 16 vCPUs (AMD EPYC).", "BoltzTraP2, band interpolation and Boltzmann transport, 4 runs (9 atoms, 8 bands): from 50 s (1,210 irreducible k-points) to 1.7 min (2,402 irreducible k-points) on 4 vCPUs (Intel Xeon), summing to 5.3 min.", "Together these used 8.8 vCPU-hours."]}}